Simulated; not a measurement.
{"formula": "Ca3Pt8Sb", "space_group": "R3m", "property": "relaxed structure and formation energy", "method": {"name": "r²SCAN", "program": "our DFT code", "known_error": "On alloys and other crystals with few anions or none in our tests, it missed measured formation enthalpies by 0.05 eV per atom and volumes by 1.5% on average. Its competing phases and elements may have used any of our builds. Put on one zero, their energies agreed within 0.13 meV per atom in nine of ten, but about one magnetic run in fifty ended in another state."}, "notes": ["A learned potential took the relaxation's first steps, and DFT finished it. No distortion of lower symmetry was looked for, except any that an order of spins or orbitals brings, so the crystal may be unstable against one.", "The values with spin–orbit coupling rest on a further run, with no atom moved. All the others leave it out. In our tests on six compounds, our DFT code and VASP differed by 0.01 eV per atom on average in the coupling's effect on the formation energy.", "The hull is built from a list of measured and predicted phases of these elements, in the same method. Most of those were relaxed by a learned potential and then loosely by DFT, which in a few left the potential's cell as it was.", "In our tests the cohesive energies of 22 transition metals missed by 0.4 eV per atom on average, and a compound carries its elements' errors in proportion.", "The states at the Fermi level are averaged over about 0.1 eV.", "A label such as Ca1 counts that element's sites, in the structure's order.", "The formation energy is relative to fcc Ca, fcc Pt and rhombohedral Sb.", "Our list of phases has no other structure of this formula, so none was compared."], "structure": {"cell": {"a": 5.424, "c": 26.606}, "sites": [["Ca", "3a", 0, 0, 0], ["Ca", "3a", 0, 0, 0.1304], ["Ca", "3a", 0, 0, 0.5151], ["Pt", "3a", 0, 0, 0.3148], ["Pt", "3a", 0, 0, 0.8174], ["Pt", "9b", 0.164, 0.836, 0.4025], ["Pt", "9b", 0.1667, 0.8333, 0.8988], ["Sb", "3a", 0, 0, 0.6516]], "relaxed_in": "r²SCAN", "before_relaxation": {"source": "a calculated one from the Alexandria database", "space_group": "R3m", "cell": {"a": 5.477, "c": 26.599}, "sites": [["Ca", "3a", 0, 0, 0], ["Ca", "3a", 0, 0, 0.1294], ["Ca", "3a", 0, 0, 0.5133], ["Pt", "3a", 0, 0, 0.3145], ["Pt", "3a", 0, 0, 0.8162], ["Pt", "9b", 0.1646, 0.8354, 0.4006], ["Pt", "9b", 0.1666, 0.8334, 0.8984], ["Sb", "3a", 0, 0, 0.6474]]}}, "values": {"formation_energy_eV_per_atom": -0.806, "energy_above_hull_meV_per_atom": 57, "cohesive_energy_eV_per_atom": 5.33, "band_gap_eV": 0.0, "states_at_fermi_level_per_eV_per_atom": 0.52, "unenhanced_sommerfeld_coefficient_mJ_per_K2_per_mol_of_atoms": 1.22, "density_g_per_cm3": 13.25, "volume_Å3_per_atom": 18.83, "magnetic_order": "none", "formation_energy_with_spin_orbit_eV_per_atom": -0.775, "band_gap_with_spin_orbit_eV": 0.0, "states_at_fermi_level_with_spin_orbit_per_eV_per_atom": 0.53, "dimensions_of_bonding": 3, "is_polar": true, "nearest_neighbours_Å": {"Pt–Pt": 2.67, "Pt–Sb": 2.75, "Ca–Pt": 3.03}, "neighbours": {"Ca1": "12 Pt (3 at 3.11, 3 at 3.17 and 6 at 3.28 Å), 3 Sb at 3.16 Å and 1 Ca at 3.47 Å", "Ca2": "12 Pt (3 at 3.13, 6 at 3.16 and 3 at 3.18 Å) and 4 Ca (3 at 3.42 and 1 at 3.47 Å)", "Ca3": "12 Pt (6 at 3.03, 3 at 3.24 and 3 at 3.37 Å), 3 Ca at 3.42 Å and 1 Sb at 3.63 Å", "Pt1": "6 Pt (3 at 2.70 and 3 at 2.80 Å), 3 Sb at 3.13 Å and 3 Ca at 3.17 Å [distorted icosahedron]", "Pt2": "6 Pt (3 at 2.67 and 3 at 2.69 Å) and 6 Ca (3 at 3.18 and 3 at 3.24 Å) [icosahedron]", "Pt3": "6 Pt at 2.67 to 2.80 Å, 1 Sb at 2.75 Å and 5 Ca (2 at 3.16, 2 at 3.28 and 1 at 3.37 Å) [icosahedron]", "Pt4": "6 Pt (1 at 2.67, 1 at 2.70 and 4 at 2.71 Å), 4 Ca (2 at 3.03, 1 at 3.11 and 1 at 3.13 Å) and 2 Sb at 3.55 Å [distorted icosahedron]", "Sb": "12 Pt (3 at 2.75, 3 at 3.13 and 6 at 3.55 Å) and 4 Ca (3 at 3.16 and 1 at 3.63 Å)"}, "lowest_mixture_of_other_formulas": [{"formula": "CaPt3", "space_group": "R-3m", "share_of_atoms": 0.5, "formation_energy_eV_per_atom": -0.824, "structure_is_by_analogy": true}, {"formula": "CaPt2", "space_group": "Fd-3m", "share_of_atoms": 0.375, "formation_energy_eV_per_atom": -1.024, "structure_is_from": "the Materials Project"}, {"formula": "PtSb2", "space_group": "Pa-3", "share_of_atoms": 0.125, "formation_energy_eV_per_atom": -0.53, "structure_is_from": "the Materials Project"}], "energy_above_that_mixture_meV_per_atom": 57}, "notes_on_the_results": {"notes": ["No lower state came from starting with parallel spins."]}, "run_times": {"relaxation_and_ground_state": ["The learned potential PET-MAD, first guess at the structure, which DFT may not use (12 atoms): 12 s on 4 vCPUs (Intel Xeon).", "Our DFT code, r²SCAN single point, 5 runs (12 atoms): from 12 s (49 k-points, spin-polarised) to 33 s (500 k-points) on 4 vCPUs (AMD EPYC), summing to 1.8 min.", "Our DFT code, r²SCAN relaxation, 2 runs (12 atoms): 19 s (500 k-points, 4 steps) and 20 s (196 k-points, 5 steps) on 16 vCPUs (AMD EPYC).", "Our DFT code, r²SCAN single point with band energies (12 atoms, 242 k-points, bands at 98 k-points): 20 s on 16 vCPUs (AMD EPYC).", "Our DFT code, r²SCAN single point with density of states (12 atoms, 108 k-points, 864-point k-mesh for the density of states): 12 s on 16 vCPUs (AMD EPYC).", "Our DFT code, r²SCAN+SOC single point with density of states (12 atoms, 108 k-points, 864-point k-mesh for the density of states): 45 s on 16 vCPUs (AMD EPYC).", "Together these used 39 vCPU-minutes."]}}